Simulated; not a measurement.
{"formula": "VFeSb", "space_group": "F-43m", "property": "surface energy and work function", "of": {"face": "(1 1 1)", "terminations": ["Sb, with Fe at 0.84 Å beneath it as cut", "V, with Fe at 0.85 Å beneath it as cut"]}, "method": {"name": "r²SCAN on a slab", "program": "dft", "known_error": "In our r²SCAN tests on four faces of Fe and Ni, work functions were 0.25 to 1.0 eV too low, and Fe's mean surface energy matched measurement; other magnets' are untested."}, "notes": ["Those differ slightly, which adds to the error of any difference between the runs, and can by itself fail a check.", "The slab was started in the crystal's magnetic order, and no other was tried at the face.", "The surface stress is rough: in our test on one face of a metal, it went from 0.8 to 1.9 N/m with the mesh and the thickness.", "The moments are sizes, for each element's outermost atoms, however deep those lie. Each is within a sphere whose radius is about 0.4 of its atom's shortest bond, so a change in that bond at the face changes the value by that alone.", "The cut breaks 20.2 V–Sb (2.93 Å), 6.7 Fe–Sb (2.54 Å) and 6.7 V–Fe (2.54 Å) bonds per nm², for the two new faces together.", "The slab's two sides differ, so its energy and stress are their means, and any pair of numbers is in the order of the terminations.", "The slab is bare and stoichiometric. A learned potential (PET-OMat) chose its cut and starting positions, from which r²SCAN relaxed it, with its middle held. A reconstruction may have been missed, and no other thickness was tried.", "The values leave out spin–orbit coupling.", "The remaining notes are on the crystal's structure and ground state.", "r²SCAN puts the magnetic metals Cr, Fe and Co too low in energy beside many of their compounds, so one that has been made can seem unstable, most of all where that element is among its competing phases.", "r²SCAN can give a metal moments that are too large, or that the real one lacks, and can choose the wrong order.", "r²SCAN's large moments on V made several metals' volumes over 5% too large in our tests."], "caution": "The crystal's structure or ground state is in some doubt; see the notes after the results.", "values": {"mean_surface_energy_J_per_m2": 1.58, "work_function_eV": [4.9, 4.05], "mean_tensile_surface_stress_averaged_over_directions_N_per_m": -0.7, "outer_atoms_move_out_from_slab_middle_A": [{"Sb": 0.08}, {"V": -0.07}], "moment_within_spheres_of_topmost_atoms_μB": [{"Fe": 2.52, "V": 1.47}, {"Fe": 2.27, "V": 2.37}], "their_moment_within_spheres_in_the_crystal_μB": [{"Fe": 1.81, "V": 1.55}, {"Fe": 1.81, "V": 1.55}]}, "structure": {"cell": {"a": 5.856}, "sites": [["V", "4a", 0, 0, 0], ["Fe", "4c", 0.25, 0.25, 0.25], ["Sb", "4b", 0.5, 0.5, 0.5]], "relaxed_in": "r²SCAN", "starting_structure": "a calculated one from the Materials Project", "slab": {"atoms": 12, "thickness_A": 13.5, "surface_cell": {"a": 4.14, "b": 4.14, "gamma": 120.0}}}, "ground_state": {"method": "r²SCAN", "program": "dft", "energy_above_hull_meV_per_atom": 66, "magnetic_order": "ferrimagnetic"}, "notes_on_the_results": {"notes": ["The remaining notes are on the crystal's structure and ground state.", "Learned potentials relaxed some other structures of this formula and put them higher, and DFT didn't calculate them, so one may still be lower."]}, "run_times": {"this_property": ["The learned potential PET-OMat, first guess at the structure, which DFT may not use (3 atoms): 16 s on 4 vCPUs (AMD EPYC).", "The learned potential PET-OMat, screening and relaxations of candidate slabs, 3 runs (at most 96 atoms): from 24 s (1 face) to 2.5 min (7 faces) on 16 vCPUs (AMD EPYC), summing to 3.8 min.", "r²SCAN relaxation in a fixed cell, 3 runs (spin-polarised, cell with vacuum, 5 steps): from 28 s (12 atoms, 81 k-points) to 58 s (15 atoms, 63 k-points) on 16 vCPUs (AMD EPYC), summing to 2.3 min.", "r²SCAN single point, 4 runs (spin-polarised): from 35 s (12 atoms, 196 k-points, cell with vacuum) to 78 s (15 atoms, 140 k-points, cell with vacuum) on 16 vCPUs (AMD EPYC), summing to 3.9 min.", "r²SCAN single point (3 atoms, 3,920 k-points, spin-polarised): 2.2 min on 4 vCPUs (AMD EPYC).", "r²SCAN single point (3 atoms, 4,480 k-points, spin-polarised): 14 min on 4 vCPUs (AMD EPYC).", "Together these used 3.8 vCPU-hours.", "These runs were for 3 cuts of its faces together."]}}